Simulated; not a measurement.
{"formula": "C13H11BrF3NO4", "space_group": "P-1", "property": "relaxed structure and formation energy", "method": {"name": "r²SCAN+rVV10", "program": "dft", "known_error": "On molecular and organic crystals with hydrogen in our tests, none with a Hubbard U, it put 14 formation energies 0.1 eV per atom below their measured enthalpies, and made volumes 5% too small, on average. Its competing phases and elements may have used any of our builds. Put on one zero, their energies agreed within 0.13 meV per atom in nine of ten, but about one magnetic run in fifty ended in another state."}, "notes": ["The hull is built from a list of measured and predicted phases of these elements, in the same method. Most of those were relaxed by a learned potential and then loosely by DFT, which in a few left the potential's cell as it was.", "The formation energy leaves out zero-point energy, which matters with so much hydrogen.", "The cohesive energy is relative to free atoms, and not to free molecules.", "An organic compound can lie far above the hull and still keep, since its bonds change only over high barriers.", "The groups are judged by their atoms' distances, and leave out bonds to metals.", "A label such as C1 counts that element's sites, in the structure's order.", "The formation energy is relative to graphite, H₂ molecules, O₂ molecules, N₂ molecules, solid Br₂ and F₂ molecules.", "Our list of phases has no other structure of this formula, so none was compared.", "In a crystal of molecules, the gap in r²SCAN+rVV10 was typically 35 to 45% narrower than by G₀W₀ in our tests."], "caution": "Some of these results are doubtful; see the notes after them.", "values": {"formation_energy_eV_per_atom": -0.46, "energy_above_hull_meV_per_atom": 291, "cohesive_energy_eV_per_atom": 4.89, "band_gap_eV": 3.56, "gap_is_direct": true, "least_direct_gap_eV": 3.56, "density_g_per_cm3": 1.84, "volume_Å3_per_atom": 10.44, "magnetic_order": "none", "covalent_groups_of_non_metals_per_formula_unit": {"C13H11BrF3NO4": 1}, "dimensions_of_bonding": 0, "is_polar": false, "nearest_neighbours_Å": {"H–O": 1.0, "C–H": 1.08, "C–O": 1.21, "C–N": 1.28, "C–F": 1.34, "C–C": 1.38, "C–Br": 1.89}, "neighbours": {"C1": "2 O at 1.21 and 1.32 Å (126° apart) and 1 C at 1.52 Å", "C2": "3 H at 1.09 Å and 1 C at 1.50 Å", "C3": "1 H at 1.09 Å, 1 O at 1.44 Å and 2 C at 1.52 and 1.55 Å", "C4": "2 H at 1.09 Å (109° apart), 1 O at 1.46 Å and 1 C at 1.50 Å (O–C–C 107°)", "C5": "2 C at 1.39 and 1.40 Å (121° apart) and 1 Br at 1.89 Å", "C6": "1 O at 1.38 Å, 1 N at 1.46 Å and 2 C at 1.54 and 1.55 Å", "C7": "1 N at 1.28 Å, 1 O at 1.34 Å and 1 C at 1.46 Å", "C8, C11, C12 and C13": "1 H at 1.08 Å and 2 C at 1.38 to 1.40 Å (C–C–C 119 to 121°)", "C9": "3 C (2 at 1.40 and 1 at 1.46 Å)", "C10": "3 F at 1.34 Å and 1 C at 1.54 Å", "H1, H2, H3, H4, H5, H6, H7, H8, H10 and H11": "1 C at 1.08 to 1.09 Å", "H9": "1 O at 1.00 Å, facing 1 N at 1.70 Å (O–H···N 178°)", "O1 and O3": "2 C at 1.32 to 1.46 Å (107 to 117° apart)", "O2": "1 C at 1.21 Å", "O4": "1 H at 1.00 Å and 1 C at 1.38 Å", "N": "2 C at 1.28 and 1.46 Å (107° apart)", "Br": "1 C at 1.89 Å", "F1, F2 and F3": "1 C at 1.34 Å"}, "lowest_mixture_of_other_formulas": [{"formula": "C", "share_of_atoms": 0.364}, {"formula": "(H3O)(HF)F", "space_group": "P2_1/c", "share_of_atoms": 0.212, "formation_energy_eV_per_atom": -1.46, "structure_is_from": "the Materials Project"}, {"formula": "NH4Br", "space_group": "P-43m", "share_of_atoms": 0.182, "formation_energy_eV_per_atom": -0.6, "structure_is_from": "the Materials Project"}, {"formula": "(H3O)F", "space_group": "Pnma", "share_of_atoms": 0.151, "formation_energy_eV_per_atom": -1.363, "structure_is_from": "the Materials Project"}, {"formula": "CO2", "space_group": "Pa-3", "share_of_atoms": 0.091, "formation_energy_eV_per_atom": -1.384, "structure_is_from": "the Materials Project"}], "energy_above_that_mixture_meV_per_atom": 291}, "structure": {"cell": {"a": 9.995, "b": 8.441, "c": 9.864, "alpha": 73.96, "beta": 59.68, "gamma": 85.11}, "sites": [["C", "2i", -0.0065, 0.4795, 0.2319], ["C", "2i", 0.1115, 0.2289, 0.5089], ["C", "2i", 0.1368, 0.565, 0.79], ["C", "2i", 0.137, 0.3695, 0.3643], ["C", "2i", 0.2734, 0.1487, 0.0621], ["C", "2i", 0.3009, 0.5966, 0.6359], ["C", "2i", 0.3068, 0.4087, 0.84], ["C", "2i", 0.3249, 0.0553, 0.1647], ["C", "2i", 0.3578, 0.2936, 0.9436], ["C", "2i", 0.3586, 0.7794, 0.5761], ["C", "2i", 0.4483, 0.7566, 0.9726], ["C", "2i", 0.501, 0.6632, 0.0736], ["C", "2i", 0.4627, 0.1038, 0.1485], ["H", "2i", -0.0041, 0.7608, 0.382], ["H", "2i", 0.1063, 0.1106, 0.4867], ["H", "2i", 0.1042, 0.6698, 0.8429], ["H", "2i", 0.1332, 0.4901, 0.3861], ["H", "2i", 0.2069, 0.2314, 0.5323], ["H", "2i", 0.2468, 0.3655, 0.2542], ["H", "2i", 0.2587, 0.9432, 0.2548], ["H", "2i", 0.338, 0.7209, 0.9897], ["H", "2i", 0.4138, 0.5306, 0.4334], ["H", "2i", 0.4356, 0.5518, 0.166], ["H", "2i", 0.4983, 0.9702, 0.771], ["O", "2i", 0.013, 0.351, 0.3321], ["O", "2i", 0.0696, 0.6096, 0.1636], ["O", "2i", 0.1543, 0.429, 0.904], ["O", "2i", 0.3039, 0.548, 0.5116], ["N", "2i", 0.3979, 0.4992, 0.6955], ["Br", "2i", 0.0954, 0.0613, 0.0794], ["F", "2i", 0.2727, 0.8764, 0.5222], ["F", "2i", 0.3522, 0.8322, 0.6959], ["F", "2i", 0.4933, 0.1968, 0.547]], "relaxed_in": "r²SCAN+rVV10", "before_relaxation": {"source": "a measured one from the Crystallography Open Database", "space_group": "P-1", "cell": {"a": 9.26, "b": 9.497, "c": 9.942, "alpha": 70.16, "beta": 62.39, "gamma": 83.14}, "sites": [["C", "2i", 0.0079, 0.4492, 0.2475], ["C", "2i", 0.0998, 0.2035, 0.5559], ["C", "2i", 0.1336, 0.5816, 0.7785], ["C", "2i", 0.151, 0.3272, 0.3991], ["C", "2i", 0.2849, 0.1708, 0.0432], ["C", "2i", 0.3004, 0.6028, 0.6273], ["C", "2i", 0.3136, 0.4239, 0.8324], ["C", "2i", 0.3426, 0.069, 0.1445], ["C", "2i", 0.3709, 0.3067, 0.9369], ["C", "2i", 0.3709, 0.7642, 0.5567], ["C", "2i", 0.4214, 0.7665, 0.9723], ["C", "2i", 0.4792, 0.6635, 0.0722], ["C", "2i", 0.4892, 0.1018, 0.1355], ["H", "2i", 0.0097, 0.7793, 0.3679], ["H", "2i", 0.0985, 0.1075, 0.5398], ["H", "2i", 0.1128, 0.6716, 0.8145], ["H", "2i", 0.1486, 0.4254, 0.4143], ["H", "2i", 0.1769, 0.2014, 0.5984], ["H", "2i", 0.2632, 0.3135, 0.3223], ["H", "2i", 0.282, 0.9783, 0.2188], ["H", "2i", 0.3202, 0.7463, 0.9783], ["H", "2i", 0.3786, 0.5402, 0.4501], ["H", "2i", 0.4174, 0.5733, 0.1464], ["H", "2i", 0.4711, 0.967, 0.7956], ["O", "2i", 0.0359, 0.3208, 0.339], ["O", "2i", 0.0779, 0.5672, 0.1954], ["O", "2i", 0.1543, 0.4529, 0.8966], ["O", "2i", 0.2872, 0.5642, 0.5107], ["N", "2i", 0.4062, 0.5039, 0.688], ["Br", "2i", 0.0964, 0.1104, 0.0441], ["F", "2i", 0.2768, 0.8612, 0.5063], ["F", "2i", 0.3893, 0.8064, 0.6635], ["F", "2i", 0.4806, 0.2216, 0.5702]]}}, "measured": ["Measured at 90 K: a = 9.260 Å, b = 9.497 Å, c = 9.942 Å, α = 70.16°, β = 62.39° and γ = 83.14° (Journal of Organic Chemistry, 2012; COD 4026916). The relaxed volume is 5.4% smaller. In the measured cell, the relaxed fractional coordinates put the farthest atom 0.76 Å from its measured place."], "notes_on_the_results": {"notes": ["DFT reaches this structure both by itself and after a learned potential has taken the relaxation's first steps. No distortion of lower symmetry was looked for, except any that an order of spins or orbitals brings, so the crystal may be unstable against one.", "The crystal's relaxation moved far from the starting structure.", "Its volume ends 5% smaller and its cell's b ends 11% shorter than in the measured structure from which it began. The calculation leaves out thermal and zero-point expansion.", "The strongest bonds, judged by their lengths, form separate C₁₃H₁₁O₄NBrF₃ groups, and the shortest contact between those is H–N at 1.70 Å. Between atoms other than H it is O–N at 2.70 Å.", "No moments survive from a start with parallel spins.", "The band gap is direct, at the zone-boundary point k = (0, 0.5, 0). Here k is in the reciprocal axes of the conventional cell."]}, "run_times": {"relaxation_and_ground_state": ["The learned potential PET-MAD, first guess at the structure, which DFT may not use (66 atoms): 66 s on 4 vCPUs (AMD EPYC).", "r²SCAN+rVV10 single point, 2 runs (66 atoms, 18 k-points, spin-polarised): 40 to 44 s each on 16 vCPUs (Intel Xeon).", "r²SCAN+rVV10 relaxation, 6 runs (66 atoms): from 16 s (18 k-points, 2 steps) to 2.3 min (18 k-points, 26 steps) on 16 vCPUs (Intel Xeon), summing to 6.0 min.", "r²SCAN+rVV10 single point with band energies, 3 runs (66 atoms, 18 k-points): from 39 s (bands at 24 k-points) to 48 s (bands at 76 k-points) on 16 vCPUs (Intel Xeon), summing to 2.2 min.", "Together these used 2.6 vCPU-hours."]}}